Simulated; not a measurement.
{"formula": "CuMgGe2O6", "space_group": "C2/c", "property": "Bader charges", "method": {"name": "r²SCAN+U (U = 3 eV on Cu), with Bader's analysis of the density", "program": "our DFT code", "known_error": "In our tests on over 100 crystals, our DFT code's and VASP's mean charges of an element differed by 0.01 e in the median, and by about 0.3 e at most, in perchlorates, where our DFT code's match a calculation with all the electrons."}, "notes": ["A Bader charge is not an oxidation state: in a salt it's usually smaller, and in an alloy it also counts how the atoms share the space.", "Our own script averages the atoms' charges, and gives any maximum of the density on a bond between two like atoms of a non-metal or metalloid to those atoms.", "The remaining notes are on the crystal's structure and ground state.", "In our tests on ten oxides and oxychlorides of divalent Cu, the gap in r²SCAN with a U missed measured ones by 0.4 eV on average, and was from 1.0 too narrow to 0.4 too wide.", "r²SCAN+U can choose the wrong magnetic order, or give one to a crystal that really has none."], "structure": {"cell": {"a": 9.659, "b": 9.165, "c": 5.101, "beta": 102.78}, "sites": [["Cu", "4e", 0, 0.0954, 0.25], ["Mg", "4e", 0, 0.7315, 0.25], ["Ge", "8f", 0.2003, 0.4062, 0.3028], ["O", "8f", 0.1135, 0.0959, 0.6181], ["O", "8f", 0.1194, 0.2619, 0.1209], ["O", "8f", 0.1415, 0.4314, 0.6101]], "relaxed_in": "r²SCAN+U (U = 3 eV on Cu)", "starting_structure": "a calculated one from the Alexandria database"}, "values": {"mean_charges_e": {"Cu": 1.31, "Mg": 1.77, "Ge": 2.45, "O": -1.33}, "mean_basin_volumes_Å3": {"Cu": 8.9, "Mg": 4.8, "Ge": 7.8, "O": 13.5}}, "ground_state": {"method": "r²SCAN+U", "program": "our DFT code", "energy_above_hull_meV_per_atom": 36, "magnetic_order": "antiferromagnetic"}, "run_times": {"this_property": ["Our DFT code, r²SCAN+U single point with Bader charges (40 atoms, 96 k-points, spin-polarised): 54 s on 16 vCPUs (AMD EPYC)."]}}